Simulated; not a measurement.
{"series": "Mn through openings in monolayer 1T-PtSe₂", "what_changes": "the opening", "about": "These values are gathered from the members' own records, and the series may have further members that aren't given here. A pair of members is compared in the methods that have both. The methods disagree on it if two put it in opposite orders, each by more than any stated margin, and it's otherwise too close to tell if one is within that margin. Signs are counted likewise. A percentage is null where the mean size is within the margin. Agreement between methods doesn't show that they're right.", "quantities": [{"quantity": "the barrier for one neutral atom to pass through, from where it lands on the upper face (0 where it falls into the opening; a low one can hide a deep trap, as it leaves out the energy to get away), in eV", "methods_and_checks": ["Plane-wave PAW DFT in our DFT code, on a neutral, free-standing sheet. r²SCAN+rVV10 (in TaS₂ and NbS₂, rev-vdW-DF2) relaxed the minima and paths, which the learned potential PET-MAD-S 1.6 proposed, and the other functionals are single points at its structures. The barriers are unchecked, as we found no measured one for a metal's passage through a known opening. Against related measurements, mostly on supported sheets or bulk crystals, r²SCAN+rVV10 missed two of our marks. Taking a top under the free atom's energy plus 0.3 eV as passable, it gave 4 of 5 reported outcomes (3 of them inferred with DFT's help), but not the only one that was blocked, Au at bilayer silica. For K on graphene it gave a binding 46% (0.46 eV) stronger, and a height just over 7% lower, than those on graphite, against marks of 25% and 7%. It met our marks on 6 bond lengths in graphene's holes (1.2% off on average; 4 are EXAFS fits of N-doped carbon powders) and on adatoms' sites and magnetism (5 of 6 right, but not Co's site). The search can miss a lower path or minimum. A second one, with other random starts and twice the effort, moved 5 of 58 random cases' barriers by over 0.1 eV: one down by 0.4 eV (53%), and four up by 8 to 14%. Another learned potential led DFT to a barrier over 0.1 eV lower in 2 of 27 (by 4 to 5%), and to such a deeper minimum in 1 of 28 (by 7% of its binding). Cells about twice as large moved 10 barriers by 0.05 eV on average (1.5% of their mean, but 45% of the smallest), and their binding energies by up to 7%, though the cases that depend most on the k-mesh weren't among them. In 4 cases VASP, on the same structures, differed by up to 0.02 eV in the barrier (at most 8%) and up to 0.13 eV in the binding energy (29% of that one)."], "members": [{"member": "no defect", "note": "A trap lies on the path, out of which the atom has to climb about 1.4 eV in r²SCAN+rVV10, more than the barrier from above. In r²SCAN+rVV10 the cell's moment is 5 μB at the upper landing and 3 at the top, so the barrier assumes that the spin changes freely on the way. The finer k-mesh moved r²SCAN+rVV10's binding energy from 2.86 to 2.58 eV, so it probably depends on the cell's size too. The finer k-mesh moved r²SCAN+rVV10's barrier from 0.84 to 1.04 eV, so it probably depends on the cell's size too.", "r²SCAN+rVV10": 1.04, "HSE06+rVV10": 1.44, "rev-vdW-DF2": 0.72, "RPBE": 0.76}, {"member": "one Pt vacancy", "note": "From above the atom relaxes as far as it does from below, so no barrier was found on the way in. What holds it back is the depth of its minimum. Another drop stopped further out, at a height of 1.9 Å and 2.2 eV higher in r²SCAN+rVV10, and the hop in from there wasn't climbed. From below, another drop stopped further out, at a height of -1.3 Å and 3.3 eV higher in r²SCAN+rVV10, and the hop in from there wasn't climbed. In r²SCAN+rVV10 the opening holds the atom 5.5 eV more tightly than the perfect sheet does, so getting away costs more than passing. The finer k-mesh moved r²SCAN+rVV10's binding energy from 7.13 to 7.56 eV, so it probably depends on the cell's size too.", "r²SCAN+rVV10": 0.0}, {"member": "one Se vacancy in the upper face", "note": "On the way from below the atom meets a trap, out of which it has to climb about 1.7 eV in r²SCAN+rVV10, more than the barrier from that side. In r²SCAN+rVV10 the opening holds the atom 2.2 eV more tightly than the perfect sheet does, so getting away costs more than passing. The top is a crossing of two electronic states, and not a smooth saddle. Other functionals would put that crossing elsewhere, so their single points there are probably too low.", "r²SCAN+rVV10": 1.89, "HSE06+rVV10": 1.92, "rev-vdW-DF2": 1.75, "RPBE": 1.54}, {"member": "two Se vacancies, one in each face and as close as they can be", "note": "In r²SCAN+rVV10 the opening holds the atom 2.3 eV more tightly than the perfect sheet does, so getting away costs more than passing.", "r²SCAN+rVV10": 0.78, "HSE06+rVV10": 0.87, "rev-vdW-DF2": 0.65, "RPBE": 0.51}], "agreement": {"margin": 0.1, "all methods": {"on_each_member's_sign": {"disagree": 0}, "on_each_pair's_order": {"agree": 2, "disagree": 0, "too_close_to_tell": 1}}, "HSE06+rVV10 against r²SCAN+rVV10": {"on_each_member's_sign": {"disagree": 0}, "on_each_pair's_order": {"disagree": 0}, "mean_difference": 0.173, "mean_absolute_difference_as_percent_of_the_mean_size": 14.0, "mean_absolute_difference_in_changes_between_members_as_percent_of_their_mean_size": 33.3}, "rev-vdW-DF2 against r²SCAN+rVV10": {"on_each_member's_sign": {"disagree": 0}, "on_each_pair's_order": {"agree": 2, "disagree": 0, "too_close_to_tell": 1}, "mean_difference": -0.197, "mean_absolute_difference_as_percent_of_the_mean_size": 15.9, "mean_absolute_difference_in_changes_between_members_as_percent_of_their_mean_size": 17.1}, "RPBE against r²SCAN+rVV10": {"on_each_member's_sign": {"disagree": 0}, "on_each_pair's_order": {"disagree": 0}, "mean_difference": -0.3, "mean_absolute_difference_as_percent_of_the_mean_size": 24.3, "mean_absolute_difference_in_changes_between_members_as_percent_of_their_mean_size": 7.2}}}, {"quantity": "the atom's binding energy in the deepest minimum that was found at the opening with the sheet's atoms in their places, from the free atom (positive where it binds), in eV", "methods_and_checks": ["Plane-wave PAW DFT in our DFT code, on a neutral, free-standing sheet. r²SCAN+rVV10 (in TaS₂ and NbS₂, rev-vdW-DF2) relaxed the minima and paths, which the learned potential PET-MAD-S 1.6 proposed, and the other functionals are single points at its structures. The barriers are unchecked, as we found no measured one for a metal's passage through a known opening. Against related measurements, mostly on supported sheets or bulk crystals, r²SCAN+rVV10 missed two of our marks. Taking a top under the free atom's energy plus 0.3 eV as passable, it gave 4 of 5 reported outcomes (3 of them inferred with DFT's help), but not the only one that was blocked, Au at bilayer silica. For K on graphene it gave a binding 46% (0.46 eV) stronger, and a height just over 7% lower, than those on graphite, against marks of 25% and 7%. It met our marks on 6 bond lengths in graphene's holes (1.2% off on average; 4 are EXAFS fits of N-doped carbon powders) and on adatoms' sites and magnetism (5 of 6 right, but not Co's site). The search can miss a lower path or minimum. A second one, with other random starts and twice the effort, moved 5 of 58 random cases' barriers by over 0.1 eV: one down by 0.4 eV (53%), and four up by 8 to 14%. Another learned potential led DFT to a barrier over 0.1 eV lower in 2 of 27 (by 4 to 5%), and to such a deeper minimum in 1 of 28 (by 7% of its binding). Cells about twice as large moved 10 barriers by 0.05 eV on average (1.5% of their mean, but 45% of the smallest), and their binding energies by up to 7%, though the cases that depend most on the k-mesh weren't among them. In 4 cases VASP, on the same structures, differed by up to 0.02 eV in the barrier (at most 8%) and up to 0.13 eV in the binding energy (29% of that one)."], "members": [{"member": "no defect", "note": "The finer k-mesh moved r²SCAN+rVV10's binding energy from 2.86 to 2.58 eV, so it probably depends on the cell's size too. The finer k-mesh moved r²SCAN+rVV10's barrier from 0.84 to 1.04 eV, so it probably depends on the cell's size too.", "r²SCAN+rVV10": 2.58, "HSE06+rVV10": 2.08, "rev-vdW-DF2": 2.45, "RPBE": 2.05}, {"member": "one Pt vacancy", "note": "The finer k-mesh moved r²SCAN+rVV10's binding energy from 7.13 to 7.56 eV, so it probably depends on the cell's size too.", "r²SCAN+rVV10": 7.56, "HSE06+rVV10": 6.89, "rev-vdW-DF2": 7.01, "RPBE": 6.44}, {"member": "one Se vacancy in the upper face", "note": "The top is a crossing of two electronic states, and not a smooth saddle. Other functionals would put that crossing elsewhere, so their single points there are probably too low.", "r²SCAN+rVV10": 4.28, "HSE06+rVV10": 3.9, "rev-vdW-DF2": 3.99, "RPBE": 3.32}, {"member": "two Se vacancies, one in each face and as close as they can be", "note": "In r²SCAN+rVV10 a minimum with an atom of the sheet out of its place lies 0.15 eV deeper.", "r²SCAN+rVV10": 4.34, "HSE06+rVV10": 3.96, "rev-vdW-DF2": 4.03, "RPBE": 3.36}], "agreement": {"margin": 0.1, "all methods": {"on_each_member's_sign": {"agree": 4, "disagree": 0}, "on_each_pair's_order": {"agree": 5, "disagree": 0, "too_close_to_tell": 1}}, "HSE06+rVV10 against r²SCAN+rVV10": {"on_each_member's_sign": {"agree": 4, "disagree": 0}, "on_each_pair's_order": {"agree": 5, "disagree": 0, "too_close_to_tell": 1}, "mean_difference": -0.483, "mean_absolute_difference_as_percent_of_the_mean_size": 10.3, "mean_absolute_difference_in_changes_between_members_as_percent_of_their_mean_size": 6.6}, "rev-vdW-DF2 against r²SCAN+rVV10": {"on_each_member's_sign": {"agree": 4, "disagree": 0}, "on_each_pair's_order": {"agree": 5, "disagree": 0, "too_close_to_tell": 1}, "mean_difference": -0.32, "mean_absolute_difference_as_percent_of_the_mean_size": 6.8, "mean_absolute_difference_in_changes_between_members_as_percent_of_their_mean_size": 8.5}, "RPBE against r²SCAN+rVV10": {"on_each_member's_sign": {"agree": 4, "disagree": 0}, "on_each_pair's_order": {"agree": 5, "disagree": 0, "too_close_to_tell": 1}, "mean_difference": -0.897, "mean_absolute_difference_as_percent_of_the_mean_size": 19.1, "mean_absolute_difference_in_changes_between_members_as_percent_of_their_mean_size": 11.9}}}]}